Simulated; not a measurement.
{"formula": "RbLiSnSb2", "space_group": "I-4m2", "property": "relaxed structure and formation energy", "method": {"name": "r²SCAN+rVV10", "program": "dft"}, "notes": ["The hull is built from a list of measured and predicted phases of these elements, in the same method. Most of those were relaxed by a learned potential and then loosely by DFT, which in a few left the potential's cell as it was.", "Our list of phases has no other structure of this formula, so none was compared."], "caution": "Some of these results are doubtful; see the notes after them.", "values": {"formation_energy_eV_per_atom": -0.459, "energy_above_hull_meV_per_atom": 0, "cohesive_energy_eV_per_atom": 2.76, "band_gap_eV": 0.0, "states_at_fermi_level_per_eV_per_atom": 0.017, "unenhanced_sommerfeld_coefficient_mJ_per_K2_per_mol_of_atoms": 0.04, "density_g_per_cm3": 4.81, "volume_Å3_per_atom": 31.41, "magnetic_order": "none", "formation_energy_with_spin_orbit_eV_per_atom": -0.461, "band_gap_with_spin_orbit_eV": 0.0, "states_at_fermi_level_with_spin_orbit_per_eV_per_atom": null, "dimensions_of_bonding": 3, "is_polar": false, "nearest_neighbours_Å": {"Li–Sb": 2.88, "Sn–Sb": 2.88, "Rb–Sb": 3.8}, "neighbours": {"Rb": "8 Sb at 3.80 Å [cube]", "Li": "4 Sb at 2.88 Å and 4 Sn at 3.20 Å", "Sn": "4 Sb at 2.88 Å and 4 Li at 3.20 Å", "Sb": "2 Li at 2.88 Å, 2 Sn at 2.88 Å and 4 Rb at 3.80 Å"}, "lowest_mixture_of_other_formulas": [{"formula": "RbSnSb", "space_group": "P6_3mc", "share_of_atoms": 0.375, "formation_energy_eV_per_atom": -0.429, "structure_is_by_analogy": true}, {"formula": "Li2Sb", "space_group": "P-62c", "share_of_atoms": 0.3, "formation_energy_eV_per_atom": -0.656, "structure_is_from": "the Materials Project"}, {"formula": "RbSn3Sb3", "space_group": "Pnma", "share_of_atoms": 0.175, "formation_energy_eV_per_atom": -0.229, "structure_is_by_analogy": true}, {"formula": "RbSb2", "space_group": "C2/m", "share_of_atoms": 0.15, "formation_energy_eV_per_atom": -0.4, "structure_is_from": "the Materials Project"}], "energy_above_that_mixture_meV_per_atom": -1}, "structure": {"cell": {"a": 4.522, "c": 15.362}, "sites": [["Rb", "2a", 0, 0, 0], ["Li", "2c", 0, 0.5, 0.25], ["Sn", "2d", 0, 0.5, 0.75], ["Sb", "4e", 0, 0, 0.3661]], "relaxed_in": "r²SCAN+rVV10", "before_relaxation": {"source": "a calculated one from the Alexandria database", "space_group": "I-4m2", "cell": {"a": 4.948, "c": 13.259}, "sites": [["Rb", "2a", 0, 0, 0], ["Li", "2c", 0, 0.5, 0.25], ["Sn", "2d", 0, 0.5, 0.75], ["Sb", "4e", 0, 0, 0.3795]]}}, "notes_on_the_results": {"notes": ["DFT reaches this structure both by itself and after a learned potential has taken the relaxation's first steps. No distortion of lower symmetry was looked for, except any that an order of spins or orbitals brings, so the crystal may be unstable against one.", "The values with spin–orbit coupling rest on a further run, with no atom moved. All the others leave it out. The states vary steeply with energy near the Fermi level, so their average can be far from the density at that level itself.", "The states at the Fermi level are averaged over about 0.1 eV. The mesh of k-points doesn't resolve so few, so they and the Sommerfeld coefficient are only rough.", "The crystal's relaxation moved far from the starting structure.", "The formation energy is relative to bcc Rb, bcc Li, grey Sn and rhombohedral Sb.", "The relaxed crystal is itself among the listed phases, one from Alexandria.", "No moments survive from a start with parallel spins.", "It has no gap, as the valence and conduction bands overlap, by at least 0.10 eV.", "With spin–orbit coupling it has no gap, as the valence and conduction bands overlap by at least 0.02 eV. Without it there is none, as they overlap by at least 0.10 eV. The two overlaps come from different k-points, so a change in them needn't all be the coupling's.", "Its bands, in r²SCAN+rVV10, touch or overlap only slightly, and that functional can close a real gap."], "on_the_method": {"known_error": "On compounds with a large volume per atom in our tests, it missed measured formation enthalpies by 0.06 eV per atom and volumes by 1.7% on average. Its competing phases and elements may have used any of our builds. Put on one zero, their energies agreed within 0.13 meV per atom in nine of ten, but about one magnetic run in fifty ended in another state."}}, "run_times": {"relaxation_and_ground_state": ["The learned potential PET-MAD, first guess at the structure, which DFT may not use (5 atoms): 12 s on 4 vCPUs (AMD EPYC).", "r²SCAN+rVV10 single point, 5 runs (5 atoms): from 10 s (243 k-points, light settings) to 17 s (243 k-points, spin-polarised, light settings) on 4 vCPUs (Intel Xeon), summing to 68 s.", "r²SCAN+rVV10 relaxation, 3 runs (5 atoms): from 12 s (100 k-points, 2 steps) to 27 s (243 k-points, 7 steps) on 4 vCPUs (Intel Xeon), summing to 53 s.", "r²SCAN+rVV10 single point with band energies, 2 runs (5 atoms, 288 k-points): 12 s (bands at 172 k-points) and 13 s (bands at 545 k-points) on 16 vCPUs (Intel Xeon).", "r²SCAN+rVV10 single point with band energies (5 atoms, 288 k-points, bands at 10 k-points): 13 s on 4 vCPUs (Intel Xeon).", "r²SCAN+rVV10 single point with density of states (5 atoms, 147 k-points, 1,176-point k-mesh for the density of states): 18 s on 4 vCPUs (Intel Xeon).", "r²SCAN+rVV10+SOC single point with density of states (5 atoms, 147 k-points, 1,176-point k-mesh for the density of states): 21 s on 16 vCPUs (Intel Xeon).", "r²SCAN+rVV10+SOC single point with band energies (5 atoms, 147 k-points, bands at 11 k-points): 12 s on 16 vCPUs (Intel Xeon).", "Together these used 26 vCPU-minutes."]}}